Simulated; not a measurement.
{"formula": "Ca10(CO3)(PO4)6", "space_group": "P1", "property": "spin–orbit splittings at the band edges", "method": {"name": "r²SCAN with spin–orbit coupling", "program": "dft", "known_error": "In our tests on 11 semiconductors with no atom heavier than tellurium, r²SCAN's split-off energies were typically 5% under the measured ones (in Carrier and Wei, arXiv:cond-mat/0403409), while its gaps are usually too narrow, and its spin splittings have had only one test against measurement (Sakano et al., arXiv:1205.3005)."}, "notes": ["The bands, and so the gap, were made self-consistent with spin–orbit coupling, with no atom moved.", "Coordinates of k are in the reciprocal axes of the conventional cell.", "The remaining notes are on the crystal's structure and ground state.", "The gap in r²SCAN is typically 20 to 30% too narrow, by our tests."], "values": {"r²SCAN_gap_without_the_coupling_eV": 5.87, "r²SCAN_gap_with_the_coupling_eV": 5.87, "valence_top_at": "near k = (0.08, 0.17, −0.42)", "conduction_bottom_at": "Γ", "valence_spin_splitting_meV": 0, "valence_spin_splitting_coefficient_α_eV_Å": "under 0.05", "conduction_spin_splitting_meV": 0, "conduction_spin_splitting_coefficient_α_eV_Å": "under 0.05"}, "structure": {"cell": {"a": 6.854, "b": 9.375, "c": 9.631, "alpha": 61.23, "beta": 89.21, "gamma": 88.99}, "sites": [["Ca", "1a", 0, 0, 0], ["Ca", "1a", 0.0024, 0.7026, 0.5432], ["Ca", "1a", 0.0038, 0.4707, 0.2615], ["Ca", "1a", 0.2529, 0.0545, 0.6037], ["Ca", "1a", 0.2696, 0.393, 0.9205], ["Ca", "1a", 0.5121, 0.9667, 0.2779], ["Ca", "1a", 0.5136, 0.4456, 0.5399], ["Ca", "1a", 0.5204, 0.7418, 0.0041], ["Ca", "1a", 0.7461, 0.0631, 0.5784], ["Ca", "1a", 0.7724, 0.3968, 0.9435], ["C", "1a", 0.2687, 0.7244, 0.2621], ["P", "1a", 0.008, 0.0829, 0.2965], ["P", "1a", 0.0051, 0.3143, 0.639], ["P", "1a", 0.0192, 0.7489, 0.8642], ["P", "1a", 0.507, 0.1254, 0.8873], ["P", "1a", 0.5057, 0.3582, 0.2286], ["P", "1a", 0.511, 0.6925, 0.667], ["O", "1a", 0.0016, 0.1947, 0.1154], ["O", "1a", 0.0017, 0.3904, 0.7496], ["O", "1a", 0.025, 0.5626, 0.9298], ["O", "1a", 0.1116, 0.6596, 0.3394], ["O", "1a", 0.1896, 0.9716, 0.3502], ["O", "1a", 0.2053, 0.3321, 0.5589], ["O", "1a", 0.222, 0.8175, 0.8556], ["O", "1a", 0.26, 0.8265, 0.1165], ["O", "1a", 0.2981, 0.1345, 0.9403], ["O", "1a", 0.3196, 0.6164, 0.6518], ["O", "1a", 0.3262, 0.4722, 0.175], ["O", "1a", 0.4396, 0.6904, 0.326], ["O", "1a", 0.4984, 0.88, 0.5841], ["O", "1a", 0.5068, 0.2432, 0.4087], ["O", "1a", 0.516, 0.0612, 0.7663], ["O", "1a", 0.5083, 0.2583, 0.1382], ["O", "1a", 0.5501, 0.6158, 0.8473], ["O", "1a", 0.5785, 0.303, 0.8103], ["O", "1a", 0.6393, 0.014, 0.0287], ["O", "1a", 0.6759, 0.6399, 0.5913], ["O", "1a", 0.6887, 0.4666, 0.1744], ["O", "1a", 0.8287, 0.9712, 0.353], ["O", "1a", 0.8455, 0.3912, 0.5108], ["O", "1a", 0.8789, 0.7826, 0.9723], ["O", "1a", 0.9461, 0.8354, 0.6903], ["O", "1a", 0.9663, 0.1285, 0.7304], ["O", "1a", 1.0062, 0.1842, 0.3849]], "relaxed_in": "r²SCAN", "starting_structure": "a calculated one from the Materials Project"}, "ground_state": {"method": "r²SCAN", "program": "dft", "energy_above_hull_meV_per_atom": 0, "magnetic_order": "none"}, "notes_on_the_results": {"notes": ["Without the coupling, neither edge is a threefold level that lies clear of the other bands, so no split-off energy is given.", "Spins at the valence edge: the band's two branches lie within 1 meV of each other. Near the zone-boundary point k = (0, 0, 0.5) they have no splitting that is linear in k, or one with a coefficient under 0.05 eV Å.", "Spins at the conduction edge: the band's two branches lie within 1 meV of each other. Near Γ they have no splitting that is linear in k, or one with a coefficient under 0.05 eV Å."]}, "run_times": {"this_property": ["r²SCAN+SOC single point with band energies (44 atoms, 24 k-points, with a search for the band edges over many further k-points): 3.0 min on 16 vCPUs (AMD EPYC)."]}}